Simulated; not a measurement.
{"formula": "Sr4Pd5P5", "space_group": "Cmcm", "property": "surface energy and work function", "of": {"face": "(1 5 2)", "termination": "2 P, with 2 P at 0.18 Å and PdP at 0.35 Å beneath it as cut"}, "method": {"name": "r²SCAN on a slab", "program": "dft", "known_error": "In our r²SCAN tests, work functions were 0.2 eV too low on average and up to 0.7 (37 faces of 16 crystals), and five elements' mean surface energies within 21% of measurement; compounds' are untested."}, "notes": ["The surface stress is rough: in our test on one face of a metal, it went from 0.8 to 1.9 N/m with the mesh and the thickness.", "The slab is bare and stoichiometric. A learned potential (PET-OMat) chose its cut and starting positions, from which r²SCAN relaxed it. A reconstruction may have been missed, and no other thickness was tried."], "values": {"surface_energy_J_per_m2": 0.83, "work_function_eV": 3.53, "tensile_surface_stress_averaged_over_directions_N_per_m": 0.5, "outer_atoms_move_out_from_slab_middle_A": {"P": -0.33}}, "structure": {"cell": {"a": 4.175, "b": 31.469, "c": 8.645}, "sites": [["Sr", "8f", 0, 0.1936, 0.0043], ["Sr", "8f", 0, 0.4208, -0.0006], ["Pd", "4a", 0, 0, 0], ["Pd", "4c", 0, 0.1183, 0.25], ["Pd", "4c", 0, 0.5, 0.25], ["Pd", "4c", 0, 0.7337, 0.25], ["Pd", "4c", 0, 0.8801, 0.25], ["P", "4c", 0, 0.0424, 0.25], ["P", "4c", 0, 0.2711, 0.25], ["P", "4c", 0, 0.3431, 0.25], ["P", "4c", 0, 0.6562, 0.25], ["P", "4c", 0, 0.9565, 0.25]], "relaxed_in": "r²SCAN", "starting_structure": "a measured one from the Crystallography Open Database", "slab": {"atoms": 112, "thickness_A": 10.8, "surface_cell": {"a": 12.02, "b": 18.07, "gamma": 105.3}}}, "ground_state": {"method": "r²SCAN", "program": "dft", "energy_above_hull_meV_per_atom": 0, "magnetic_order": "none"}, "notes_on_the_results": {"notes": ["The cut breaks 12.4 Sr–P (3.20 to 3.27 Å), 8.6 Sr–Pd (3.17 to 3.25 Å), 6.7 Pd–P (2.39 to 2.56 Å) and 1.9 Pd–Pd (3.00 Å) bonds per nm², besides 1.0 P–P (2.70 Å) contacts, for the two new faces together."]}, "run_times": {"this_property": ["The learned potential PET-OMat, first guess at the structure, which DFT may not use (28 atoms): 13 s on 4 vCPUs (Intel Xeon).", "The learned potential PET-OMat, screening and relaxations of candidate slabs, 4 runs: from 32 s (at most 112 atoms, 1 face) to 7.4 min (at most 112 atoms, 13 faces) on 16 vCPUs, summing to 11 min.", "r²SCAN relaxation in a fixed cell, 4 runs (cell with vacuum): from 35 s (28 atoms, 45 k-points, 4 steps) to 6.5 min (56 atoms, 27 k-points, 6 steps) on 16 vCPUs, summing to 15 min.", "r²SCAN single point, 7 runs: from 50 s (28 atoms, 91 k-points, cell with vacuum) to 5.6 min (112 atoms, 15 k-points, cell with vacuum) on 16 vCPUs (Intel Xeon), summing to 21 min.", "Together these used 12 vCPU-hours.", "These runs were for 4 cuts of its faces together."]}}